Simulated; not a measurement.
{"formula": "U2RuGa8", "space_group": "P4/mmm", "property": "relaxed structure and formation energy", "method": {"name": "r²SCAN", "program": "dft", "known_error": "On compounds of Pa to Cm in our tests, with or without rVV10, it missed over 50 measured formation enthalpies by 0.07 to 0.08 eV per atom and 147 volumes by 2.2% on average."}, "notes": ["A learned potential took the relaxation's first steps, and DFT finished it. No distortion of lower symmetry was looked for, except any that an order of spins or orbitals brings, so the crystal may be unstable against one.", "The values with spin–orbit coupling rest on a further run, with no atom moved and the spins started along c. All the others leave it out. With Pa to Cm we haven't tested the coupling's effect on the formation energy, which can differ much between functionals.", "The hull is built from a list of measured and predicted phases of these elements, in the same method. Most of those were relaxed by a learned potential and then loosely by DFT, which in a few left the potential's cell as it was.", "In our tests the cohesive energies of 22 transition metals missed by 0.4 eV per atom on average, and a compound carries its elements' errors in proportion.", "In our tests the cohesive energies of Th to Cm missed by up to 1 eV per atom.", "The states at the Fermi level are averaged over about 0.1 eV.", "A label such as Ga1 counts that element's sites, in the structure's order.", "Our list of phases has no other structure of this formula, so none was compared.", "A partly filled 5f shell has several states in r²SCAN, and a calculation can end in one that is up to 0.1 eV per atom above the lowest, with another gap and another ranking of the magnetic orders. In our tests, r²SCAN's volumes for metals with moments on uranium ran from 4% too small to 7% too large.", "The moments on uranium are the spins alone, without the orbital moment, which opposes the spin and is usually as large or larger. The real moments on uranium, and their order, may be quite different, and in many such metals they vanish.", "Uranium has no stable isotope, so this crystal is radioactive.", "DFT can miss strong correlation in the 5f bands of uranium, so the real states at the Fermi level may be quite different.", "r²SCAN can give a metal moments that are too large, or that the real one lacks, and can choose the wrong order."], "structure": {"cell": {"a": 4.277, "c": 11.159}, "sites": [["U", "2g", 0, 0, 0.3082], ["Ru", "1a", 0, 0, 0], ["Ga", "2e", 0, 0.5, 0.5], ["Ga", "2h", 0.5, 0.5, 0.3065], ["Ga", "4i", 0, 0.5, 0.1204]], "relaxed_in": "r²SCAN", "before_relaxation": {"source": "a measured one from the Crystallography Open Database", "space_group": "P4/mmm", "cell": {"a": 4.293, "c": 11.059}, "sites": [["U", "2g", 0, 0, 0.3079], ["Ru", "1a", 0, 0, 0], ["Ga", "2e", 0, 0.5, 0.5], ["Ga", "2h", 0.5, 0.5, 0.296], ["Ga", "4i", 0, 0.5, 0.118]]}}, "values": {"formation_energy_eV_per_atom": -0.429, "energy_above_hull_meV_per_atom": 0, "cohesive_energy_eV_per_atom": 4.06, "band_gap_eV": 0.0, "states_at_fermi_level_per_eV_per_atom": 0.35, "unenhanced_sommerfeld_coefficient_mJ_per_K2_per_mol_of_atoms": 0.83, "density_g_per_cm3": 9.23, "volume_Å3_per_atom": 18.56, "magnetic_order": "antiferromagnetic", "kind_of_order_is_decided_in_this_method": true, "net_moment_μB_per_formula_unit": 0.0, "formation_energy_with_spin_orbit_eV_per_atom": -0.431, "band_gap_with_spin_orbit_eV": 0.0, "states_at_fermi_level_with_spin_orbit_per_eV_per_atom": 0.38, "dimensions_of_bonding": 3, "is_polar": false, "nearest_neighbours_Å": {"Ru–Ga": 2.53, "Ga–Ga": 2.69, "U–Ga": 2.99}, "neighbours": {"U": "12 Ga (4 at 2.99, 4 at 3.02 and 4 at 3.03 Å) and 1 Ru at 3.44 Å", "Ru": "8 Ga at 2.53 Å and 2 U at 3.44 Å", "Ga1": "8 Ga (4 at 3.02 and 4 at 3.04 Å) and 4 U at 3.03 Å [cuboctahedron]", "Ga2": "8 Ga (4 at 2.98 and 4 at 3.04 Å) and 4 U at 3.02 Å [cuboctahedron]", "Ga3": "2 Ru at 2.53 Å, 7 Ga (1 at 2.69, 2 at 2.98 and 4 at 3.02 Å) and 2 U at 2.99 Å"}, "lowest_mixture_of_other_formulas": [{"formula": "U4RuGa12", "space_group": "Im-3m", "share_of_atoms": 0.515, "formation_energy_eV_per_atom": -0.45, "structure_is_by_analogy": true}, {"formula": "RuGa3", "space_group": "P4_2/mnm", "share_of_atoms": 0.242, "formation_energy_eV_per_atom": -0.398, "structure_is_from": "the Materials Project"}, {"formula": "UGa3", "space_group": "Pm-3m", "share_of_atoms": 0.242, "formation_energy_eV_per_atom": -0.396}], "energy_above_that_mixture_meV_per_atom": -5}, "measured": ["Measured at an unlisted temperature: a = 4.293 Å and c = 11.059 Å (Izvestiya Akademii Nauk SSSR, Metally, page 202, 1988; COD 1527454). The relaxed volume is 0.1% larger. In the measured cell, the relaxed fractional coordinates put every atom within 0.12 Å of its measured place.", "Measurements find no magnetic order, down to 1.9 K, by magnetic susceptibility, on a single crystal (Troć et al., Physica B, 2005).", "Measured: volume 18.53 Å³/atom (diffraction)."], "notes_on_the_results": {"notes": ["The formation energy is relative to α-U, hcp Ru and α-Ga.", "The relaxed crystal is itself among the listed phases, one from the Materials Project, and the Materials Project or the COD lists a sample in its space group."]}, "run_times": {"relaxation_and_ground_state": ["r²SCAN single point, 4 runs (11 atoms): from 33 s (256 k-points, light settings) to 96 s (256 k-points, spin-polarised, light settings) on 4 vCPUs (AMD EPYC), summing to 3.8 min.", "r²SCAN single point, 12 runs (spin-polarised): from 27 s (22 atoms, 128 k-points, light settings) to 82 s (22 atoms, 243 k-points) on 16 vCPUs (AMD EPYC), summing to 8.6 min.", "r²SCAN relaxation, 2 runs (spin-polarised): 78 s (11 atoms, 196 k-points, 7 steps) and 2.4 min (22 atoms, 100 k-points, 5 steps) on 16 vCPUs (AMD EPYC).", "r²SCAN single point with band energies (22 atoms, 243 k-points, bands at 60 k-points, spin-polarised): 1.8 min on 16 vCPUs (AMD EPYC).", "r²SCAN single point with density of states (22 atoms, 75 k-points, 600-point k-mesh for the density of states, spin-polarised): 65 s on 16 vCPUs (AMD EPYC).", "r²SCAN+SOC single point with density of states (22 atoms, 75 k-points, 600-point k-mesh for the density of states): 12 min on 16 vCPUs (AMD EPYC).", "Together these used 7.6 vCPU-hours."]}}